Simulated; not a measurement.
{"formula": "Pt3Al", "space_group": "I4/mcm", "property": "vacancy", "of": {"defect": "Pt vacancy", "site": ["Pt", "8h", 0.209, 0.709, 0], "charge": 0}, "method": {"name": "r²SCAN supercell, relaxed in a fixed cell", "program": "dft", "known_error": "In 25 pure metals the vacancy's energy was 0.3 eV from the measured one on average and up to 1.1 eV off; no alloy or metallic compound was checked, and of magnetic compounds only two oxides, whose O vacancies were 0.3 and 0.9 eV too high."}, "notes": ["It is in a supercell of 48 atoms that repeats every 9.5 Å.", "In the compound the chemical potential of Pt is at most its element's, and wherever it is lower, the vacancy costs less by as much.", "An element's sites are numbered in the order in which the structure lists them.", "The values leave out spin–orbit coupling."], "structure": {"cell": {"a": 5.469, "c": 7.894}, "sites": [["Pt", "4a", 0, 0, 0.25], ["Pt", "8h", 0.209, 0.709, 0], ["Al", "4b", 0, 0.5, 0.25]], "relaxed_in": "r²SCAN", "starting_structure": "a calculated one from the Materials Project"}, "values": {"formation_energy_with_its_atom_put_in_its_element_eV": 1.45, "the_same_with_no_atom_moved_eV": 1.81, "element_as": "fcc Pt (space group Fm-3m)", "change_of_net_moment_muB": 0.0}, "ground_state": {"method": "r²SCAN", "program": "dft", "energy_above_hull_meV_per_atom": 0, "magnetic_order": "none"}, "notes_on_the_results": {"notes": ["Of the sites that DFT relaxed, the cheapest is Pt2.", "Relaxing moves the nearest atoms: 4 Al by between 0.24 Å inwards and 0.03 Å outwards; 8 Pt by 0.07 Å inwards on average.", "A learned potential (PET-OMat) gave DFT its first guesses, and found no other low minimum by pushing the atoms around this vacancy. Also relaxed: Pt1, 0.34 eV higher (its largest move is Pt's 0.07 Å)."]}, "run_times": {"this_property": ["The learned potential PET-OMat, relaxations of a supercell with a vacancy (47 atoms, 2 defect positions): 31 s on 16 vCPUs (AMD EPYC).", "r²SCAN relaxation in a fixed cell, 3 runs (3×3×3 k-mesh): from 3.3 min (47 atoms, 5 steps) to 3.9 min (47 atoms, 6 steps) on 16 vCPUs (AMD EPYC), summing to 11 min.", "r²SCAN single point, 7 runs (47 atoms): from 93 s (3×3×3 k-mesh) to 7.0 min (216 k-points) on 16 vCPUs, summing to 21 min.", "r²SCAN single point, 2 runs (8 atoms): 7 s (162 k-points) and 28 s (1,296 k-points) on 4 vCPUs (AMD EPYC).", "Together these used 8.6 vCPU-hours.", "Its runs, timed or not, include those on the perfect crystal, but not any shared ones behind its element's energy."]}}